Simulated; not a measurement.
{"formula": "NaAg(NO2)2", "space_group": "Fdd2", "property": "electronic permittivity and Born charges", "method": {"name": "HSE06 perturbation theory, with the ions held, on the structure from r²SCAN", "program": "dft", "known_error": "In our tests of HSE06 on 19 crystals without moments, the electronic permittivity was typically 2% from the measured one, and at worst 35% too low."}, "notes": ["The indices and the reflectance, at normal incidence, hold well below the gap and above the vibrations, and the polarisability is by Clausius and Mossotti's relation. A single permittivity is a mean over directions, and the single index and the reflectance follow from the mean electronic permittivity. The principal indices are listed lowest first, and the birefringence is their spread.", "Tensors have x along a and y in the plane of a and b, and a Born tensor is that of the atom at its site's listed position, with a row for each direction of the field. An element's sites are numbered in the structure's order.", "The structure's stability wasn't tested in HSE06.", "The remaining notes are on the crystal's structure and ground state.", "r²SCAN puts Cu's and Ag's filled d levels too high, so such a compound's gap is typically 0.8 to 1.5 eV too narrow, and can close."], "structure": {"cell": {"a": 7.506, "b": 11.03, "c": 10.603}, "sites": [["Na", "8a", 0, 0, 0], ["Ag", "8a", 0, 0, 0.4864], ["N", "8a", 0, 0, 0.2782], ["N", "8a", 0, 0, 0.7559], ["O", "16b", 0.0383, 0.4084, 0.1913], ["O", "16b", 0.0303, 0.0939, 0.2156]], "relaxed_in": "r²SCAN", "starting_structure": "a measured one from the Crystallography Open Database"}, "values": {"electronic_permittivity": 2.58, "refractive_index": 1.6, "principal_refractive_indices": [1.451, 1.611, 1.74], "birefringence": 0.289, "reflectance_below_the_gap": 0.054, "electronic_polarisability_Å3_per_formula_unit": 9.02, "electronic_permittivity_tensor": [[2.1, 0, 0], [0, 3.03, 0], [0, 0, 2.59]], "born_charges_e": [{"site": "Na", "mean": 1.2, "tensor": [[1.15, -0.01, 0], [-0.06, 1.27, 0], [0, 0, 1.19]]}, {"site": "Ag", "mean": 1.03, "tensor": [[0.99, 0.04, 0], [0.07, 1.01, 0], [0, 0, 1.08]]}, {"site": "N1", "mean": 1.2, "tensor": [[-0.12, 0.17, 0], [0.75, 2.84, 0], [0, 0, 0.87]]}, {"site": "N2", "mean": 0.8, "tensor": [[-0.08, -0.36, 0], [-0.88, 2.56, 0], [0, 0, -0.08]]}, {"site": "O1", "mean": -0.97, "tensor": [[-0.48, 0.12, 0.11], [0.33, -1.83, -0.92], [-0.02, 0.18, -0.61]]}, {"site": "O2", "mean": -1.14, "tensor": [[-0.49, -0.02, 0.05], [-0.28, -2.0, 1.02], [0.05, 0.15, -0.93]]}]}, "ground_state": {"method": "r²SCAN", "program": "dft", "energy_above_hull_meV_per_atom": 143, "magnetic_order": "none"}, "run_times": {"this_property": ["HSE06 single point (16 atoms, 3×3×3 k-mesh): 27 s on 16 vCPUs (Intel Xeon).", "HSE06 DFPT permittivity and Born charges with their ground state (16 atoms, 3×3×3 k-mesh, further k-points of its own for the field's response): 37 s on 16 vCPUs (AMD EPYC).", "Together these used 17 vCPU-minutes."]}}